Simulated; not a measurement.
{"formula": "Sn3(PO4)F3", "space_group": "R3", "property": "quasiparticle band gap", "method": {"name": "G₀W₀ from r²SCAN, without phonons or spin–orbit coupling, but for the values that name the coupling", "program": "dft", "known_error": "In our tests on 25 oxides such as SnO₂, CaO and LaAlO₃, G₀W₀ from r²SCAN missed 12 measured band gaps by 0.4 eV on average, either way, and lay 0.3 above 13 edges of absorption."}, "notes": ["For the gap with spin–orbit coupling, each band edge is moved as the coupling moves it in r²SCAN.", "Excitons absorb light below this gap: by some tens of meV in a covalent semiconductor, by up to several tenths of an eV in an oxide, and by 1 to 4 eV where molecular ions or separate groups, such as NO₂⁻ or VO₄³⁻, hold them.", "The DFT code gives the quasiparticle levels, and our own scripts extrapolate them in plane waves and k-points and interpolate them onto a denser mesh of k-points.", "Coordinates of k are in the reciprocal axes of the conventional cell."], "structure": {"cell": {"a": 11.953, "c": 4.64}, "sites": [["Sn", "9b", 0.0962, 0.5488, 0], ["P", "3a", 0, 0, 0.8362], ["O", "3a", 0, 0, 0.5008], ["O", "9b", 0.0853, 0.9447, 0.9357], ["F", "9b", 0.1315, 0.3966, 0.055]], "relaxed_in": "r²SCAN", "starting_structure": "a measured one from the Crystallography Open Database"}, "values": {"band_gap_eV": 6.19, "gap_type": "indirect", "valence_top_at": "near k = (0, 0, 0.1)", "conduction_bottom_at": "zone-boundary point k = (0.5, 0.5, 0)", "least_direct_gap_eV": 6.27, "least_direct_gap_at": "near k = (0.25, 0.63, 0.46)", "numerical_error_eV": 0.07, "quasiparticle_weight_at_valence_top": 0.8, "quasiparticle_weight_at_conduction_bottom": 0.83, "gap_between_the_same_states_in_r²SCAN_eV": 4.28, "gap_between_the_same_states_with_bare_exchange_eV": 11.0, "band_gap_with_spin_orbit_eV": 6.16, "gap_type_with_spin_orbit": "indirect, but nearly direct", "least_direct_gap_with_spin_orbit_eV": 6.21}, "measured": ["Measured: band gap 4.31 eV (powder, 295 K, diffuse reflectance).", "Measured: optical gap 4.31 eV (at room temperature, by diffuse reflectance, on a powder)."], "ground_state": {"method": "r²SCAN", "program": "dft", "energy_above_hull_meV_per_atom": 0, "band_gap_eV": 4.28, "band_gap_with_spin_orbit_eV": 4.24, "magnetic_order": "none"}, "notes_on_the_results": {"notes": ["On 32 k-points, with the screening and the empty bands cut off at 100 eV, G₀W₀'s gap is an unconverged 5.93 eV. Extrapolating the mesh, from 16 and 32 points, changes that by −0.01 eV. Extrapolating the basis, by runs with harder PAW files and cutoffs of up to 260 eV on a coarser mesh, and by a remainder that is fitted to higher cutoffs in small cells, changes it by +0.27 eV. An edge lies between the mesh's points, where the correction is interpolated. The numerical error is about ±0.07 eV, mostly from the basis."]}, "run_times": {"this_property": ["G₀W₀@r²SCAN quasiparticle energies with their ground state, 6 runs (11 atoms): from 7 s (2 k-points, 481 bands, 100 eV screening cutoff) to 55 s (2 k-points, 1,880 bands, 260 eV screening cutoff) on 4 vCPUs (AMD EPYC), summing to 2.7 min.", "r²SCAN single point with band energies, 2 runs (11 atoms, 54 k-points, bands at 4 k-points): 8 s each on 4 vCPUs (AMD EPYC).", "r²SCAN+SOC single point with band energies (11 atoms, 54 k-points, with a search for the band edges over many further k-points): 11 s on 16 vCPUs (AMD EPYC).", "Together these used 15 vCPU-minutes."]}}